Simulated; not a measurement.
{"formula": "MgF2", "space_group": "P4_2/mnm", "property": "point defect", "of": {"defect": "Sc on Mg's site"}, "method": {"name": "HSE06 supercell at one k-point, with the atoms relaxed from where r²SCAN left them after a search in PBEsol, and corrected for its size, with r²SCAN's changes of energy in a larger supercell of 192 atoms", "program": "VASP 6.6.1, with our DFT code for the band gap and the permittivities, and pydefect 0.10.1 for the correction", "known_error": "Twenty donors' levels were 0.13 eV from measured ones on average, but the eight deeper than 0.1 eV were 0.3 off and the worst 1.2; those tests had no larger supercell and no relaxation in the hybrid."}, "notes": ["Charges from +1 to −1 were calculated, in a supercell of 78 atoms whose images lie 9.7 Å apart. There, at one mean-value k-point, away from Γ, VASP relaxed nine defect structures with PBEsol, and then, with r²SCAN, the best at each charge that the defect held. A relaxation stops, often at its first step in the second functional, once it is predicted to gain under 4 meV more in the first or 8 meV in the second, and that gain is counted. One that runs out of steps may have up to 50 meV left. The size correction (after Kumagai and Oba) uses a static permittivity of 4.6 to 5.4 by axis.", "Where Sc has a partly filled d or f shell, its levels are less sure, since its starting structures and spins are r²SCAN's, and a hybrid too can misplace such a shell.", "Only the nearest neighbours are listed, so longer bonds may be left out.", "The remaining notes are on the crystal's structure and ground state.", "The gap of a halide in r²SCAN is typically 25 to 35% too narrow, by our tests."], "caution": "Some of these results are doubtful; see the notes after them.", "structure": {"cell": {"a": 4.622, "c": 3.046}, "sites": [["Mg", "2a", 0, 0, 0], ["F", "4f", 0.3029, 0.3029, 0]], "relaxed_in": "r²SCAN", "starting_structure": "a measured one from the Crystallography Open Database"}, "values": {"host_band_gap_eV": 9.47, "stable_charges": [1, 0], "transition_levels": [{"charges": "+1/0", "above_valence_band_eV": 7.68, "below_conduction_band_eV": 1.8}], "capture_of_a_carrier": {"charge_before": 0, "captures": "hole", "zero_phonon_line_eV": 7.68, "relaxation_energy_eV": 1.7, "mean_phonon_energy_meV": 60, "huang_rhys_factor": 28.2, "classical_barrier_to_nonradiative_capture_eV": 5.26, "emission_peak_if_radiative_eV": 5.98, "emission_width_at_300_K_eV": 0.83}}, "ground_state": {"method": "r²SCAN", "program": "our DFT code", "energy_above_hull_meV_per_atom": 0, "magnetic_order": "none"}, "notes_on_the_results": {"notes": ["VASP then relaxed the perfect cell and two of the defect's structures in HSE06, on the same lattice. The perfect cell's atoms hardly moved. The valence-band top is the perfect cell's highest level, moved by r²SCAN's step from its k-point to the true top, and the gap of 9.5 eV is HSE06's by our DFT code.", "With r²SCAN, VASP also relaxed the states that are stable or nearly so in a larger supercell, of 192 atoms whose images lie 13.1 Å apart, and corrected them likewise. That changed their energies by +0.03 eV at +1 and −0.02 eV at 0. HSE06 wasn't run in that cell, and its energies at those charges are given the same changes.", "As the Fermi level rises through the gap, the defect's charge goes from +1 to 0. (+1/0) lies 7.68 eV above the valence-band top and 1.80 eV below the conduction-band bottom. No negative state was found to be stable in the gap.", "Counting from the valence-band top, the study from r²SCAN's energies, in the same gap, has (+1/0) at 7.67 eV.", "At a charge of +1, it has 6 F at 2.02 Å, where Mg had 6 F at 1.99 Å. At a charge of 0, with one unpaired electron and 96% of the atoms' spin on one Sc, it has 6 F at 2.08 to 2.17 Å, where Mg had 6 F at 1.99 Å.", "The defect's own relaxation in HSE06 gained 0.02 eV at +1 and 0.02 eV at 0.", "At a charge of 0 the defect can capture a hole from the valence-band top, which frees 7.68 eV. The atoms then move, by 1.7 amu^½ Å in mass-weighted distance, and give 1.70 eV to phonons, so the emission peaks at 5.98 eV. Of that relaxation, 0.69 eV is the correction for the cell's size, mostly for the ions' polarisation beyond it. The motion and its forces are only those within the cell. By the forces that set off that motion, the phonons' mean energy is 60 meV, and so the Huang–Rhys factor is 28. That makes the band 0.75 eV wide at half its height in the cold, and 0.83 eV at 300 K. The two states' parabolas cross 5.3 eV up, which is the classical barrier to capture without light. Any error in HSE06's gap passes into these energies. Stiff modes rule the phonons' mean energy, so the Huang–Rhys factor is a lower bound. In our one test, HSE06 put the emission of C in GaN 0.6 eV too low.", "HSE06 often makes so wide a gap too narrow, by a few tenths of an eV or, in the widest, by over 2 eV, so levels may lie further from one edge or both than is given, and one just inside the true gap may be missed."]}, "run_times": {"this_property": ["Our DFT code, r²SCAN single point (6 atoms, 128 k-points): 5 s on 4 vCPUs (Intel Xeon).", "Our DFT code, HSE06 single point with band energies (6 atoms, 108 k-points, bands at 3 k-points): 8 s on 16 vCPUs (Intel Xeon).", "Our DFT code, r²SCAN single point with band energies (6 atoms, 490 k-points, bands at 4 k-points): 4 s on 4 vCPUs (AMD EPYC 9R45).", "Our DFT code, r²SCAN DFPT Γ-point phonons, permittivity and Born charges with their ground state (6 atoms, 128 k-points, 128-point k-mesh for the density and further k-points of its own for the field's response): 30 s on 4 vCPUs (Intel Xeon).", "pydefect, finite-size charge corrections, 13 runs: 2 to 4 s each on 4 vCPUs (AMD EPYC), summing to 37 s.", "Its runs, timed or not, include those on the perfect crystal, and the semilocal search for the defect's structures."]}}